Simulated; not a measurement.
{"formula": "Y3WO7", "space_group": "C222_1", "property": "piezoelectric response", "method": {"name": "r²SCAN+U (U = 3 eV on W), from the Berry phases and stresses of strained cells, the Born charges and the vibrations at Γ, at 0 K, with those charges from Berry phases, and with the electronic permittivity in HSE06, in its magnetic order", "program": "dft", "known_error": "In our tests of r²SCAN on three crystals like wurtzite, d₃₃ was 2 to 20% from the measured one, and a soft crystal's coefficients, or those whose electrons' and atoms' parts largely cancel, can be much further off; none of those tests was on a magnet."}, "notes": ["Perturbation theory here doesn't take r²SCAN with spin, so the electronic permittivity, on which k² and g rest in part, is HSE06's. In our tests HSE06's electronic permittivity was 5% below the measured one in MnO, and 7 to 25% below PBEsol+U's in four oxides.", "The coefficients are the independent ones of one domain, in Voigt's notation, with x along a and y in the plane of a and b. e is for a held strain, and d for a free crystal.", "The values leave out spin–orbit coupling.", "The remaining notes are on the crystal's structure and ground state.", "The gap in r²SCAN+U may be too narrow, but a U on Mo or W can also open a gap in a crystal that is really a metal.", "The magnetic orders were compared without spin–orbit coupling, which is strong on W, and can change which is lowest.", "r²SCAN+U can choose the wrong magnetic order, or give one to a crystal that really has none.", "A U can give moments to a compound with one d electron that really has none, as it does the metal SrVO₃, and VO₂, whose ions really pair."], "caution": "Some of these results are doubtful; see the notes after them.", "structure": {"cell": {"a": 7.409, "b": 10.46, "c": 7.416}, "sites": [["Y", "4a", 0.0027, 0, 0], ["Y", "8c", 0.2332, 0.2659, 0.7504], ["W", "4a", 0.5001, 0, 0], ["O", "4b", 0, 0.1312, 0.25], ["O", "4b", 0, 0.5736, 0.25], ["O", "4b", 0, 0.864, 0.25], ["O", "8c", 0.1972, 0.3771, 0.029], ["O", "8c", 0.1988, 0.3775, 0.4718]], "relaxed_in": "r²SCAN+U (U = 3 eV on W)", "starting_structure": "a calculated one from the Alexandria database"}, "values": {"largest_longitudinal_e_C_per_m2": 0.02, "largest_longitudinal_d_pC_per_N": 0.1, "largest_shear_d_pC_per_N": 0.8, "size_of_hydrostatic_d_pC_per_N": 0.0, "largest_longitudinal_g_mV_m_per_N": 0.2, "largest_thickness_coupling_k2_percent": 0.0, "largest_shear_thickness_coupling_k2_percent": 0.0, "largest_clamped_film_e31f_C_per_m2": 0.08, "largest_harvesting_figure_GPa": 0.0, "e_C_per_m2": {"e14": -0.08, "e25": 0.01, "e36": 0.01}, "d_pC_per_N": {"d14": -0.8, "d25": 0.2, "d36": 0.2}, "elastic_constants_GPa": {"C11": 200, "C12": 81.7, "C13": 117, "C22": 312, "C23": 123, "C33": 320, "C44": 97.6, "C55": 94.8, "C66": 26.7}}, "ground_state": {"method": "r²SCAN+U", "program": "dft", "energy_above_hull_meV_per_atom": 15, "magnetic_order": "ferromagnetic", "kind_of_order_is_decided_in_this_method": false}, "notes_on_the_results": {"notes": ["The longitudinal e is largest in size along (x, y, z) = (0.58, 0.58, 0.58), at −0.02 C/m². Of that, 0.00 comes from the electrons with the atoms held, and −0.02 from the atoms' shifts.", "A plate's most nearly longitudinal thickness vibration has a coupling k² of under 0.1%, however the plate is cut. A shear thickness vibration's k² is under 0.1% in any cut.", "In a film that its substrate holds in the plane, the transverse coefficient e₃₁,f, which is the charge on its faces for a stretch in the plane, is up to 0.08 C/m² in size, with the film's normal along (x, y, z) = (0.96, 0.22, 0.17). With that normal, e₃₁,f is +0.08 C/m² for a stretch along (x, y, z) = (−0.05, 0.73, −0.69), against −0.06 for one across that. Of the +0.08, 0.00 comes from the electrons with the atoms held, and +0.08 from the atoms' shifts, to which the vibration at 43 cm⁻¹ (85% Y and 12% O, by kinetic energy) gives +0.08. The harvesting figure e₃₁,f²/ε is under 0.1 GPa.", "In size, the largest longitudinal d is 0.1 pC/N, along (x, y, z) = (0.58, 0.58, 0.58). The largest voltage coefficient g of a plate with electrodes on its faces, which is d over the free crystal's permittivity, both along its normal, is 0.2 mV m/N, along (x, y, z) = (0.37, 0.63, 0.69). The largest shear coefficient of any cut is 0.8 pC/N in size, with the field along a, and the shear in the plane normal to the field. The crystal isn't polar, so an equal pressure on all sides gives no polarisation.", "No total e here reaches 0.1 C/m², and two programs' values can differ by 0.02 C/m², so e and the figures that follow from it are rough.", "The lowest vibration at Γ, at 13 cm⁻¹, is too near zero to tell whether the crystal would distort.", "For comparison, the crystal was relaxed again and calculated wholly in PBEsol, with a U of 6.2 eV on W. Its volume there is 1.4% smaller. That gives a largest longitudinal e of 0.05 C/m² and d of 0.3 pC/N. That relaxation, and any run in PBEsol with phonons or Berry phases, count in this record's times, but not in its values.", "The remaining notes are on the crystal's structure and ground state.", "The crystal's structure is within 0.1 Å of space group Cmcm.", "The lowest calculated mixture of competing phases rests on the fitted energy of W, with which that metal's compounds are usually off by 0.1 eV for each of its atoms, and seldom by over 0.3. Alloys and other metal-rich compounds of W are left out in r²SCAN+U, and one of them might lower the mixture.", "The magnetic order is undecided, since the lowest states are too close to rank with confidence.", "The gap depends on the order: in r²SCAN+U and on the same k-points, another state, with opposed spins and no net moment, has a gap that is 0.16 eV wider."]}, "run_times": {"this_property": ["r²SCAN+U finite-difference Γ-point phonons with their ground state (22 atoms, 60 k-points, spin-polarised): 19 min on 16 vCPUs (AMD EPYC).", "r²SCAN+U single point with Berry-phase polarisation, 44 runs (22 atoms, spin-polarised): from 80 s to 4.6 min (both of those: 100 k-points) on 16 vCPUs, summing to 96 min.", "HSE06 single point (22 atoms, 16 k-points, spin-polarised): 4.3 min on 16 vCPUs (Intel Xeon).", "HSE06 DFPT permittivity and Born charges with their ground state (22 atoms, 16 k-points, spin-polarised): 23 min on 32 vCPUs (AMD EPYC).", "PBEsol+U single point, 4 runs (22 atoms, spin-polarised): from 12 s (16 k-points, light settings) to 29 s (36 k-points) on 4 vCPUs (AMD EPYC), summing to 79 s.", "PBEsol+U search for the lowest filling of the orbitals, 2 runs (22 atoms, 8 k-points, spin-polarised, light settings): 13 to 76 s each on 4 vCPUs (AMD EPYC).", "PBEsol+U relaxation, 2 runs (22 atoms, spin-polarised): 30 s (128 k-points, 2 steps) and 51 s (36 k-points, 13 steps) on 16 vCPUs (AMD EPYC).", "PBEsol+U single point with band energies, 2 runs (22 atoms, 128 k-points, spin-polarised): 19 s (bands at 5 k-points) and 34 s (bands at 53 k-points) on 16 vCPUs (AMD EPYC).", "PBEsol+U DFPT Γ-point phonons, permittivity and Born charges with their ground state (22 atoms, 60 k-points, 160-point k-mesh for the field's response in a reduced basis, spin-polarised): 43 min on 16 vCPUs (Intel Xeon).", "PBEsol+U single point with Berry-phase polarisation, 7 runs (22 atoms, 4×4×4 k-mesh, spin-polarised): 1.9 to 2.9 min each on 4 vCPUs (AMD EPYC), summing to 18 min.", "Together these used 58 vCPU-hours."]}}